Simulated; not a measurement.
{"series": "Core levels after adsorption of the metal carbonyls on hydroxylated monoclinic HfO₂(-111), with 2.3 terminal OH and 2.3 bridging OH per nm²", "what_changes": "the metal", "about": "These values are gathered from the members' own records, and the series may have further members that aren't given here. A pair of members is compared in the methods that have both. The methods disagree on it if two put it in opposite orders, each by more than any stated margin, and it's otherwise too close to tell if one is within that margin. Signs are counted likewise. A percentage is null where the mean size is within the margin. Agreement between methods doesn't show that they're right.", "quantities": [{"quantity": "shift of the named atom's line from the free molecule's, in eV", "methods_and_checks": ["Plane-wave PAW DFT in VASP 6.6.1, as the difference of total energies with and without a core hole, corrected on a surface for the hole's periodic images. Each functional takes the same structure, which r²SCAN+rVV10 in our DFT code relaxed, mostly from a learned potential's proposal. Each element's binding energies are tied to one measured line, so the functionals' agreement on their size shows little, and it's their changes between members that test them. The runs have a frozen core, and on our test molecules r²SCAN's 2p shifts of Al, Si, P and S were on average 6 to 7% larger than all-electron PySCF's, by up to 0.6 eV, and some metals' were off by as large a share or more. A small shift whose initial- and final-state parts nearly cancel can be off by a larger one. A member with unlike atoms of an element gives the sort that its note names. Unless the quantity names an element, that atom can be of another element from one member to the next, as the one that binds comes first. Outside metals each face has its own zero, its vacuum level, so a change of binding energy between faces includes that of their potentials, and spectra wouldn't show it as it stands. Members can differ in their site and coverage, and their own records have the known errors."], "members": [{"member": "Cr(CO)6", "note": "2p3/2 of Cr in Cr(CO)6, bonded to 6 C; counted from free Cr(CO)6's Cr bonded to 6 C; its sort is unchecked against measurements", "r²SCAN": -1.73, "HSE06": -1.62, "PBEsol": -1.82}, {"member": "Mo(CO)6", "note": "", "r²SCAN": -1.6, "HSE06": -1.53, "PBEsol": -1.66}], "agreement": {"margin": 0.1, "all methods": {"on_each_member's_sign": {"agree": 2, "disagree": 0}, "on_each_pair's_order": {"agree": 0, "disagree": 0, "too_close_to_tell": 1}}, "HSE06 against r²SCAN": {"on_each_member's_sign": {"agree": 2, "disagree": 0}, "on_each_pair's_order": {"agree": 0, "disagree": 0, "too_close_to_tell": 1}, "mean_difference": 0.09, "mean_absolute_difference_as_percent_of_the_mean_size": 5.4, "mean_absolute_difference_in_changes_between_members_as_percent_of_their_mean_size": 30.8}, "PBEsol against r²SCAN": {"on_each_member's_sign": {"agree": 2, "disagree": 0}, "on_each_pair's_order": {"agree": 1, "disagree": 0}, "mean_difference": -0.075, "mean_absolute_difference_as_percent_of_the_mean_size": 4.5, "mean_absolute_difference_in_changes_between_members_as_percent_of_their_mean_size": 23.1}}}, {"quantity": "O 1s binding energy from the clean face's vacuum level, in eV", "methods_and_checks": ["Plane-wave PAW DFT in VASP 6.6.1, as the difference of total energies with and without a core hole, corrected on a surface for the hole's periodic images. Each functional takes the same structure, which r²SCAN+rVV10 in our DFT code relaxed, mostly from a learned potential's proposal. Each element's binding energies are tied to one measured line, so the functionals' agreement on their size shows little, and it's their changes between members that test them. The runs have a frozen core, and on our test molecules r²SCAN's 2p shifts of Al, Si, P and S were on average 6 to 7% larger than all-electron PySCF's, by up to 0.6 eV, and some metals' were off by as large a share or more. A small shift whose initial- and final-state parts nearly cancel can be off by a larger one. A member with unlike atoms of an element gives the sort that its note names. Unless the quantity names an element, that atom can be of another element from one member to the next, as the one that binds comes first. Outside metals each face has its own zero, its vacuum level, so a change of binding energy between faces includes that of their potentials, and spectra wouldn't show it as it stands. Members can differ in their site and coverage, and their own records have the known errors."], "members": [{"member": "Cr(CO)6", "note": "1s of O in Cr(CO)6, bonded to C, and to 2 Hf of the surface; its own record has a doubt; its sort is unchecked against measurements. Its energy was slow to settle, probably as electrons drifted into a level that the hole pulls down, so every functional's value may include some or all of that transfer.", "r²SCAN": 536.78, "HSE06": 536.75, "PBEsol": 536.86}, {"member": "Mo(CO)6", "note": "", "r²SCAN": 537.64, "HSE06": 537.62, "PBEsol": 537.64}, {"member": "W(CO)6", "note": "1s of O in W(CO)6, bonded to C, and to Hf of the surface; the mean of 1 at 536.51 and 2 at 538.14 in r²SCAN; its sort is unchecked against measurements", "r²SCAN": 537.6, "HSE06": 537.57, "PBEsol": 537.6}], "agreement": {"margin": 0.1, "all methods": {"on_each_member's_sign": {"agree": 3, "disagree": 0}, "on_each_pair's_order": {"agree": 2, "disagree": 0, "too_close_to_tell": 1}}, "HSE06 against r²SCAN": {"on_each_member's_sign": {"agree": 3, "disagree": 0}, "on_each_pair's_order": {"agree": 2, "disagree": 0, "too_close_to_tell": 1}, "mean_difference": -0.0267, "mean_absolute_difference_as_percent_of_the_mean_size": 0.0, "mean_absolute_difference_in_changes_between_members_as_percent_of_their_mean_size": 1.2}, "PBEsol against r²SCAN": {"on_each_member's_sign": {"agree": 3, "disagree": 0}, "on_each_pair's_order": {"agree": 2, "disagree": 0, "too_close_to_tell": 1}, "mean_difference": 0.0267, "mean_absolute_difference_as_percent_of_the_mean_size": 0.0, "mean_absolute_difference_in_changes_between_members_as_percent_of_their_mean_size": 9.3}}}, {"quantity": "C 1s binding energy from the clean face's vacuum level, in eV", "methods_and_checks": ["Plane-wave PAW DFT in VASP 6.6.1, as the difference of total energies with and without a core hole, corrected on a surface for the hole's periodic images. Each functional takes the same structure, which r²SCAN+rVV10 in our DFT code relaxed, mostly from a learned potential's proposal. Each element's binding energies are tied to one measured line, so the functionals' agreement on their size shows little, and it's their changes between members that test them. The runs have a frozen core, and on our test molecules r²SCAN's 2p shifts of Al, Si, P and S were on average 6 to 7% larger than all-electron PySCF's, by up to 0.6 eV, and some metals' were off by as large a share or more. A small shift whose initial- and final-state parts nearly cancel can be off by a larger one. A member with unlike atoms of an element gives the sort that its note names. Unless the quantity names an element, that atom can be of another element from one member to the next, as the one that binds comes first. Outside metals each face has its own zero, its vacuum level, so a change of binding energy between faces includes that of their potentials, and spectra wouldn't show it as it stands. Members can differ in their site and coverage, and their own records have the known errors."], "members": [{"member": "Cr(CO)6", "note": "1s of C in Cr(CO)6, bonded to O and Cr, and to O of the surface; its own record has a doubt; its sort is unchecked against measurements. Its energy was slow to settle, probably as electrons drifted into a level that the hole pulls down, so every functional's value may include some or all of that transfer.", "HSE06": 292.62, "PBEsol": 292.37}, {"member": "Mo(CO)6", "note": "Its energy was slow to settle, probably as electrons drifted into a level that the hole pulls down, so every functional's value may include some or all of that transfer.", "r²SCAN": 292.17, "HSE06": 292.47, "PBEsol": 292.16}, {"member": "W(CO)6", "note": "1s of C in W(CO)6, bonded to O and W, and to O of the surface; its own record has a doubt; its sort is unchecked against measurements. Its energy was slow to settle, probably as electrons drifted into a level that the hole pulls down, so every functional's value may include some or all of that transfer.", "r²SCAN": 292.25, "HSE06": 292.56, "PBEsol": 292.23}]}, {"quantity": "shift from the substrate's own line, of a surface atom that the species has changed, in eV", "methods_and_checks": ["Plane-wave PAW DFT in VASP 6.6.1, as the difference of total energies with and without a core hole, corrected on a surface for the hole's periodic images. Each functional takes the same structure, which r²SCAN+rVV10 in our DFT code relaxed, mostly from a learned potential's proposal. Each element's binding energies are tied to one measured line, so the functionals' agreement on their size shows little, and it's their changes between members that test them. The runs have a frozen core, and on our test molecules r²SCAN's 2p shifts of Al, Si, P and S were on average 6 to 7% larger than all-electron PySCF's, by up to 0.6 eV, and some metals' were off by as large a share or more. A small shift whose initial- and final-state parts nearly cancel can be off by a larger one. A member with unlike atoms of an element gives the sort that its note names. Unless the quantity names an element, that atom can be of another element from one member to the next, as the one that binds comes first. Outside metals each face has its own zero, its vacuum level, so a change of binding energy between faces includes that of their potentials, and spectra wouldn't show it as it stands. Members can differ in their site and coverage, and their own records have the known errors."], "members": [{"member": "Cr(CO)6", "note": "4f7/2 of surface Hf bonded to 6 O, and to O of the species; its own record has a doubt; its sort is unchecked against measurements. Its energy was slow to settle, probably as electrons drifted into a level that the hole pulls down, so every functional's value may include some or all of that transfer.", "HSE06": 0.1, "PBEsol": 0.09}, {"member": "Mo(CO)6", "note": "4f7/2 of surface Hf bonded to 6 O, and to O of the species; its sort is unchecked against measurements", "HSE06": 0.1, "PBEsol": 0.07}, {"member": "W(CO)6", "note": "4f7/2 of surface Hf bonded to 6 O, and to O of the species; its sort is unchecked against measurements", "r²SCAN": 0.09, "HSE06": 0.11, "PBEsol": 0.07}]}]}